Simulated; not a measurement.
{"formula": "CaZn(AsO4)(OH)", "space_group": "P2_12_12_1", "property": "electronic permittivity and Born charges", "method": {"name": "HSE06 perturbation theory, with the ions held, on the structure from r²SCAN", "program": "dft", "known_error": "In our tests of HSE06 on 19 crystals without moments, the electronic permittivity was typically 2% from the measured one, and at worst 35% too low, but no tested crystal was molecular or hydrogen-bonded."}, "notes": ["The indices and the reflectance, at normal incidence, hold well below the gap and above the vibrations, and the polarisability is by Clausius and Mossotti's relation. A single permittivity is a mean over directions, and the single index and the reflectance follow from the mean electronic permittivity. The principal indices are listed lowest first, and the birefringence is their spread.", "Tensors have x along a and y in the plane of a and b, and a Born tensor is that of the atom at its site's listed position, with a row for each direction of the field. An element's sites are numbered in the structure's order.", "The structure's stability wasn't tested in HSE06.", "The remaining notes are on the crystal's structure and ground state.", "The gap in r²SCAN is typically 20 to 30% too narrow, by our tests."], "structure": {"cell": {"a": 5.921, "b": 7.495, "c": 9.03}, "sites": [["Ca", "4a", 0.0239, 0.1308, 0.1718], ["Zn", "4a", 0.2423, 0.2643, 0.5062], ["H", "4a", 0.0215, -0.0061, 0.4796], ["As", "4a", 0.0172, 0.6239, 0.6766], ["O", "4a", 0.0082, 0.1078, 0.4271], ["O", "4a", 0.0108, 0.948, 0.9425], ["O", "4a", 0.0915, 0.7929, 0.5622], ["O", "4a", 0.2309, 0.1519, 0.7324], ["O", "4a", 0.2433, 0.6035, 0.791]], "relaxed_in": "r²SCAN", "starting_structure": "a measured one from the Crystallography Open Database"}, "values": {"electronic_permittivity": 3.1, "refractive_index": 1.76, "principal_refractive_indices": [1.75, 1.757, 1.776], "birefringence": 0.026, "reflectance_below_the_gap": 0.076, "electronic_polarisability_Å3_per_formula_unit": 9.85, "electronic_permittivity_tensor": [[3.09, 0, 0], [0, 3.06, 0], [0, 0, 3.16]], "born_charges_e": [{"site": "Ca", "mean": 2.48, "tensor": [[2.57, 0.04, -0.06], [0.13, 2.26, 0.01], [0, -0.18, 2.62]]}, {"site": "Zn", "mean": 2.36, "tensor": [[2.29, 0.12, -0.32], [-0.24, 2.34, 0], [-0.25, -0.05, 2.46]]}, {"site": "H", "mean": 0.63, "tensor": [[0.32, -0.1, 0.03], [-0.15, 1.05, -0.4], [0.05, -0.35, 0.53]]}, {"site": "As", "mean": 3.38, "tensor": [[3.31, 0.06, 0], [0.11, 3.33, 0.17], [-0.01, 0.13, 3.49]]}, {"site": "O1", "mean": -1.64, "tensor": [[-1.55, 0.03, -0.03], [0.06, -1.71, 0.11], [0, 0.12, -1.65]]}, {"site": "O2", "mean": -1.9, "tensor": [[-1.5, 0.06, -0.07], [0, -2.31, 0.61], [-0.03, 0.51, -1.88]]}, {"site": "O3", "mean": -1.74, "tensor": [[-1.41, -0.19, -0.01], [-0.25, -2.01, 0.46], [-0.01, 0.33, -1.8]]}, {"site": "O4", "mean": -1.79, "tensor": [[-2.08, -0.14, 0.42], [-0.12, -1.46, 0.13], [0.47, 0.15, -1.82]]}, {"site": "O5", "mean": -1.79, "tensor": [[-1.95, 0.07, -0.46], [0.13, -1.48, 0], [-0.55, -0.05, -1.94]]}]}, "measured": ["Measured: refractive index 1.783 (austinite, at 589 nm, greatest principal value).", "Measured: refractive index 1.763 (austinite, at 589 nm, middle principal value).", "Measured: refractive index 1.759 (austinite, at 589 nm, least principal value)."], "ground_state": {"method": "r²SCAN", "program": "dft", "energy_above_hull_meV_per_atom": 0, "magnetic_order": "none"}, "run_times": {"this_property": ["HSE06 single point (36 atoms, 8 k-points): 21 s on 16 vCPUs (AMD EPYC).", "HSE06 DFPT permittivity and Born charges with their ground state (36 atoms, 8 k-points, further k-points of its own for the field's response): 2.0 min on 16 vCPUs (Intel Xeon).", "Together these used 38 vCPU-minutes."]}}